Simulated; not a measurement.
{"formula": "C4H18CaCl2O8", "space_group": "C2/c", "property": "effective masses", "method": {"name": "r²SCAN+rVV10 without spin–orbit coupling or phonons, as the bare bands' conductivity masses, averaged over each edge's carriers at 300 K", "program": "The DFT code and BoltzTraP2 26.3.1", "known_error": "We have no test on bands as narrow as its holes', whose masses depend strongly on the functional, and whose real carriers often hop as small polarons, while in our tests the electrons' masses of 12 semiconductors were 8% off HSE06's."}, "notes": ["A carrier's mass is the harmonic mean over directions.", "The distance to the next band is the least at one k-point, among the states within 0.1 eV of the edge.", "A density-of-states mass gives the effective density of states at 300 K, and can lie under the conductivity mass where a band isn't parabolic.", "Coordinates of k are in the reciprocal axes of the conventional cell.", "The remaining notes are on the crystal's structure and ground state.", "The gap in r²SCAN+rVV10 is typically 20 to 30% too narrow, by our tests."], "structure": {"cell": {"a": 12.408, "b": 10.774, "c": 8.918, "beta": 93.53}, "sites": [["Ca", "4e", 0, 0.2337, 0.25], ["H", "8f", 0.0353, 0.4502, 0.6552], ["H", "8f", 0.0572, 0.2906, 0.9262], ["H", "8f", 0.09, 0.0979, 0.5428], ["H", "8f", 0.1095, 0.0207, 0.3982], ["H", "8f", 0.1613, 0.1473, 0.0395], ["H", "8f", 0.1809, 0.3483, 0.5408], ["H", "8f", 0.1885, 0.49, 0.9998], ["H", "8f", 0.2009, 0.3907, 0.2838], ["H", "8f", 0.2273, 0.1863, 0.1822], ["C", "8f", 0.0287, 0.4422, 0.533], ["C", "8f", 0.141, 0.4256, 0.4799], ["O", "8f", 0.0341, 0.3362, 0.0132], ["O", "8f", 0.0838, 0.0999, 0.4339], ["O", "8f", 0.1291, 0.3981, 0.3225], ["O", "8f", 0.1628, 0.1399, 0.1485], ["Cl", "8f", 0.1451, 0.1664, 0.79]], "relaxed_in": "r²SCAN+rVV10", "starting_structure": "a measured one from the Crystallography Open Database"}, "values": {"electron_mass_mₑ": 0.75, "electron_masses_by_direction_mₑ": {"along [10−1]": 0.58, "at 18° from [101]": 0.86, "along b": 0.9}, "electron_density_of_states_mass_mₑ": 0.75, "effective_density_of_conduction_states_at_300_K_per_cm3": 1.6e+19, "conduction_bottom_at": "Γ", "distance_to_the_next_conduction_band_eV": 0.94, "hole_mass_mₑ": 18, "hole_masses_by_direction_mₑ": {"at 7° from a": 8.9, "at 7° from the normal to the ab plane": 34, "along b": 36}, "hole_density_of_states_mass_mₑ": 14, "effective_density_of_valence_states_at_300_K_per_cm3": 1.3e+21, "valence_top_at": "zone-boundary point k = (0.5, 0.5, 0)", "distance_to_the_next_valence_band_eV": 0.0}, "ground_state": {"method": "r²SCAN+rVV10", "program": "dft", "energy_above_hull_meV_per_atom": 95, "magnetic_order": "none"}, "run_times": {"this_property": ["r²SCAN+rVV10 single point with band energies, 5 runs (66 atoms, 18 k-points): from 18 s (bands at 32 k-points) to 55 s (bands at 320 k-points) on 16 vCPUs (AMD EPYC), summing to 3.4 min.", "BoltzTraP2, band interpolation and Boltzmann transport (66 atoms, 9 bands, 377 irreducible k-points): 3 s on 4 vCPUs (Intel Xeon).", "Together these used 55 vCPU-minutes."]}}